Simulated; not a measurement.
{"formula": "LiFeP2O7", "space_group": "P2_1", "property": "altermagnetism and spin splitting", "method": {"name": "r²SCAN+U (U = 2.5 eV on Fe)", "program": "dft", "known_error": "Its classing of a given order agreed with a second analysis for all 137 antiferromagnets in our tests, and r²SCAN overstated the largest splitting by 40% in the one metal that we set against photoemission (Yang et al., arXiv:2405.12575)."}, "notes": ["A mean splitting is over a k-mesh with points where symmetry allows no splitting, which in our tests made it typically 5% too low, and can hide most of a small one.", "The remaining notes are on the crystal's structure and ground state.", "In our tests on oxides, the gap in r²SCAN with a U missed measured ones by 0.5 eV on average, and was about as often too wide as too narrow.", "r²SCAN+U can choose the wrong magnetic order, or give one to a crystal that really has none."], "structure": {"cell": {"a": 4.838, "b": 8.106, "c": 6.977, "beta": 109.28}, "sites": [["Li", "2a", 0.1768, 0, 0.1671], ["Fe", "2a", 0.2186, 0.3613, 0.2342], ["P", "2a", 0.2075, 0.0768, 0.5824], ["P", "2a", 0.4019, 0.6809, 0.0235], ["O", "2a", 0.0619, 0.5375, 0.3628], ["O", "2a", 0.134, 0.1648, 0.3792], ["O", "2a", 0.1902, 0.8253, 0.9807], ["O", "2a", 0.2458, 0.516, 0.0115], ["O", "2a", 0.3923, 0.9244, 0.5853], ["O", "2a", 0.3996, 0.2088, 0.7438], ["O", "2a", 0.3962, 0.1801, 0.1029]], "relaxed_in": "r²SCAN+U (U = 2.5 eV on Fe)", "starting_structure": "a measured one from the Crystallography Open Database"}, "values": {"is_altermagnet": true, "largest_spin_moment_within_a_sphere_μB": 4.05, "wave_type": "d", "mean_splitting_in_the_top_1_eV_of_filled_states_eV": 0.017, "mean_splitting_in_the_bottom_1_eV_of_empty_states_eV": 0.002, "largest_splitting_in_those_filled_states_eV": 0.145, "is_clearly_below_other_sorts_of_order": true, "best_other_order_less_best_altermagnet_meV_per_magnetic_atom": 3.4}, "measured": ["Measured: ordered moment 4.6 μB (for Fe, at 1.5 K)."], "ground_state": {"method": "r²SCAN+U", "program": "dft", "energy_above_hull_meV_per_atom": 0, "magnetic_order": "antiferromagnetic"}, "notes_on_the_results": {"notes": ["In the calculated order, spins are parallel out to 4.84 Å, and opposed in all of the Fe–Fe pairs at 5.20 Å and in all at 5.56 Å. The real crystal's pattern can be another.", "It is an altermagnet, of d-wave type. No translation or inversion takes one spin's atoms to the other's, but a twofold screw rotation does. So the two spins' bands are split, with a sign that changes across two surfaces through Γ. Of the orders that were searched, the best that isn't an altermagnet lies 3.4 meV per Fe higher. That compares the best order of each sort on the structure and k-points of the search's rougher runs, and so leaves out what each gains by relaxing. An order that alternates from cell to cell is no altermagnet. For each of the 7 distinct ways to double the cell, the one that is most like this order was also run, with no atom moved from this order's own relaxed structure. The lowest of those, which alternates across the (110) planes, lies 5 meV per Fe higher. The energy that is given for the best other order counts the lowest of the doubled cells too.", "The splittings leave out spin–orbit coupling, and are between each band and the same band of the other spin at its k-point. The largest splitting found in the top 1 eV of the filled states is 0.14 eV, between −1.10 and −0.95 eV from the valence top, at a point near k = (0.17, 0.28, 0.1). Bands are paired in order of energy, which understates a splitting where they cross. Here k is in the reciprocal axes of the conventional cell."]}, "run_times": {"this_property": ["r²SCAN+U single point, 8 runs (spin-polarised): from 25 s to 45 s (both of those: 44 atoms, 48 k-points) on 16 vCPUs (AMD EPYC), summing to 4.8 min."]}}